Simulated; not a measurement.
{"material": "amorphous Si₄₈Al₃₃B₁₉ oxide", "family": "silicate glasses and oxynitrides", "design": {"base": "Si", "second": "B", "second_percent": 19, "third": "Al", "third_percent": 33, "fourth": null, "fourth_percent": 0, "nitrogen": 0}, "nominal_atomic_percent": {"Al": 12.04, "B": 6.93, "O": 63.5, "Si": 17.52}, "method": "One cell of this glass, which learned potentials quenched from the melt and DFT then relaxed. One cell's values scatter about the glass's. Springs kept the hot anions from pairing. So fast a quench leaves more disorder than a real glass has, and the composition may really crystallise or unmix. VASP then calculated the cells in r²SCAN+rVV10 at one k-point, without spin. A cell counts as relaxed if no force is over 0.15 eV/Å. A learned potential proposes how the ions follow a strain or a field, and directions in which it slides are pinned. That can leave one cell's modulus a fifth too high. The moduli are Voigt's averages, an upper bound. Neighbours are counted within 1.32 times the cation's usual distance to its three nearest anions, and their means are over the cations. The mean bond length averages each kind of bond's median. The formation energy is from the elements' crystals and molecules, whose runs had their own cutoff and k-meshes, with no correction. The electrons' responses are plain r²SCAN's. The spectrum is of independent electrons on a finer mesh, with the empty bands raised by HSE06's shift. Tauc's line is fitted where α is 30,000 to 200,000 per cm, and no gap is given where it ends well below the cells' lowest transitions. The index is at 633 nm, from ε∞ in a finite field, with that spectrum's dispersion.", "check_against_measurements": {"summary": "Against measurements on dense films and bulk glasses of oxides and oxynitrides, this method's mean error, and its root-mean-square error in a change, were: density 1% low and 5% (45 cases); Young's modulus 18% low and 21% (29 cases); index 1% high and 3% (34 cases); dielectric constant κ 3% low and 37% (76 cases); Tauc gap 13% low and 23% (31 cases, and 1 with no value). Over amorphous materials of all sorts, they were 1% high and 2% for 50 bond lengths, and 1% high and 13% for 53 coordination numbers. No formation energy or thermal conductivity was compared.", "properties": {"density": {"bar": "met", "least_change_taken_as_resolved": "12%"}, "Young's modulus": {"bar": "missed, with an error in a change of 21% (23% among films), against a bar of 11% and 64% for predicting no change", "least_change_taken_as_resolved": "26%"}, "refractive index": {"bar": "missed, with an error in a change of 4.1% among films, against a bar of 3.5% and 19% for predicting no change", "least_change_taken_as_resolved": "7%"}, "dielectric constant κ": {"bar": "missed, with an error in a change of 37% (45% among films), against a bar of 15% and 90% for predicting no change", "least_change_taken_as_resolved": "57%"}, "Tauc gap": {"bar": "missed, with an error in a change of 23%, against a bar of 9% and 39% for predicting no change", "least_change_taken_as_resolved": "26%"}, "mean bond length": {"bar": "missed, with an error in a change of 2.7% among films, against a bar of 2% and 22% for predicting no change", "least_change_taken_as_resolved": "4%"}, "mean coordination number": {"bar": "missed, with an error in a change of 13% (15% among films), against a bar of 10% and 69% for predicting no change", "least_change_taken_as_resolved": "17%"}}}, "atoms_in_the_cell": {"Al": 13, "B": 7, "O": 66, "Si": 18}, "density_g_per_cm3": 2.48, "youngs_modulus_gpa": 82.594, "mean_coordination": 3.895, "mean_bond_length_angstrom": 1.644, "formation_energy_ev_per_atom": -2.957, "static_dielectric_constant": 5.276, "refractive_index": 1.538, "tauc_gap_ev": 6.927, "bulk_modulus_gpa": 54.77, "shear_modulus_gpa": 33.073, "electronic_dielectric_constant": 2.338, "hse06_gap_between_levels_at_gamma_ev": 6.465, "failures": [], "structure_from_the_learned_potential": {"cubic_cell_side_angstrom": 11.051, "positions_angstrom": {"Al": [[5.642, 3.888, 5.261], [1.94, 10.607, 6.583], [3.282, 8.857, 9.025], [10.055, 9.29, 0.948], [6.495, 7.641, 9.428], [10.275, 10.124, 5.278], [10.565, 9.459, 7.823], [5.022, 7.141, 7.103], [9.782, 4.684, 3.348], [10.229, 4.345, 5.949], [2.419, 10.444, 1.032], [7.112, 6.086, 3.825], [4.525, 9.972, 6.3]], "B": [[8.576, 0.593, 7.051], [4.577, 1.137, 9.042], [0.39, 1.8, 0.906], [1.176, 9.914, 10.139], [4.626, 2.455, 6.838], [8.237, 4.891, 9.418], [5.634, 8.508, 4.465]], "O": [[0.568, 9.532, 6.358], [6.775, 5.632, 2.175], [2.491, 3.59, 0.033], [2.02, 5.25, 8.815], [9.902, 7.934, 8.166], [5.412, 3.513, 6.987], [6.612, 0.012, 1.927], [2.44, 3.628, 6.909], [8.411, 1.525, 6.083], [6.717, 2.813, 4.436], [10.908, 3.259, 7.051], [3.313, 10.892, 5.347], [0.721, 9.702, 0.375], [4.9, 8.305, 5.705], [8.129, 2.059, 1.042], [3.801, 1.606, 10.053], [8.459, 1.128, 3.473], [4.545, 0.974, 3.259], [9.23, 8.949, 4.568], [2.294, 6.163, 0.172], [9.228, 5.638, 6.539], [0.49, 10.208, 9.037], [3.849, 5.921, 6.937], [9.477, 10.599, 6.848], [4.116, 10.199, 1.421], [1.927, 7.804, 9.173], [9.209, 10.722, 1.4], [4.291, 1.484, 7.731], [1.265, 5.947, 6.416], [1.592, 1.223, 0.352], [3.205, 9.741, 7.498], [1.746, 10.672, 2.619], [1.422, 2.385, 9.019], [7.892, 0.595, 8.222], [10.958, 6.329, 10.029], [9.602, 4.187, 1.762], [2.109, 1.797, 4.021], [7.142, 9.212, 9.101], [4.465, 6.781, 2.277], [6.097, 7.162, 0.007], [6.578, 7.676, 4.121], [6.038, 10.404, 6.933], [0.2, 1.76, 2.234], [4.274, 2.296, 5.467], [8.607, 4.003, 10.357], [4.728, 5.002, 0.441], [0.173, 4.897, 4.429], [0.205, 7.448, 4.439], [4.792, 4.967, 4.189], [10.991, 0.339, 4.416], [2.566, 6.402, 4.18], [9.414, 8.458, 10.651], [8.959, 6.272, 3.713], [2.603, 10.039, 10.234], [7.706, 4.49, 8.228], [8.349, 6.302, 9.615], [6.916, 5.256, 5.521], [10.581, 2.427, 0.079], [9.235, 3.498, 4.61], [5.294, 9.668, 3.838], [5.528, 0.236, 9.358], [2.892, 4.694, 2.304], [10.144, 8.111, 2.197], [1.436, 1.149, 6.794], [6.705, 6.777, 7.596], [4.78, 7.959, 8.692]], "Si": [[2.345, 2.232, 10.289], [3.133, 4.878, 0.712], [1.118, 6.216, 4.827], [7.684, 5.563, 6.973], [9.192, 3.189, 0.575], [3.541, 1.241, 4.471], [3.716, 5.708, 3.273], [8.102, 0.681, 1.934], [5.159, 10.696, 2.527], [0.981, 0.826, 3.329], [1.261, 2.588, 7.42], [8.158, 2.2, 4.627], [2.464, 5.214, 7.271], [5.616, 6.189, 1.191], [9.833, 7.752, 3.696], [9.702, 7.294, 9.628], [1.51, 6.406, 9.823], [6.67, 10.572, 8.418]]}}, "structure_relaxed_by_dft": {"cubic_cell_side_angstrom": 11.0, "positions_angstrom": {"Al": [[5.607, 3.858, 5.236], [1.932, 10.537, 6.529], [3.275, 8.812, 8.976], [10.025, 9.244, 0.94], [6.497, 7.582, 9.38], [10.206, 10.094, 5.247], [10.507, 9.422, 7.779], [5.005, 7.104, 7.072], [9.767, 4.667, 3.317], [10.192, 4.313, 5.914], [2.396, 10.398, 1.03], [7.077, 6.034, 3.797], [4.52, 9.923, 6.237]], "B": [[8.53, 0.619, 7.034], [4.561, 1.127, 9.031], [0.378, 1.781, 0.892], [1.172, 9.866, 10.081], [4.615, 2.445, 6.828], [8.182, 4.866, 9.365], [5.632, 8.465, 4.436]], "O": [[0.553, 9.48, 6.309], [6.738, 5.552, 2.159], [2.418, 3.566, 0.079], [2.033, 5.204, 8.804], [9.854, 7.889, 8.108], [5.401, 3.507, 6.973], [6.59, 10.995, 1.903], [2.43, 3.6, 6.868], [8.364, 1.553, 6.069], [6.692, 2.818, 4.382], [10.848, 3.232, 7.032], [3.3, 10.847, 5.302], [0.728, 9.635, 0.373], [4.899, 8.251, 5.672], [8.082, 2.062, 1.053], [3.813, 1.626, 10.049], [8.419, 1.092, 3.471], [4.522, 0.989, 3.215], [9.153, 8.926, 4.538], [2.242, 6.146, 0.208], [9.208, 5.618, 6.496], [0.469, 10.174, 8.994], [3.846, 5.878, 6.908], [9.421, 10.565, 6.821], [4.086, 10.129, 1.418], [1.909, 7.767, 9.131], [9.196, 10.682, 1.385], [4.27, 1.479, 7.722], [1.258, 5.933, 6.418], [1.583, 1.185, 0.356], [3.197, 9.676, 7.436], [1.722, 10.635, 2.619], [1.432, 2.353, 8.982], [7.845, 0.621, 8.208], [10.882, 6.269, 9.964], [9.6, 4.181, 1.728], [2.099, 1.829, 4.002], [7.14, 9.154, 9.041], [4.451, 6.758, 2.271], [6.076, 7.113, 0.006], [6.568, 7.636, 4.063], [6.024, 10.372, 6.886], [0.188, 1.778, 2.223], [4.278, 2.288, 5.443], [8.551, 3.992, 10.309], [4.672, 4.967, 0.44], [0.197, 4.878, 4.41], [0.182, 7.428, 4.443], [4.761, 4.961, 4.194], [10.924, 0.378, 4.417], [2.561, 6.436, 4.185], [9.368, 8.417, 10.6], [8.918, 6.238, 3.687], [2.604, 9.997, 10.17], [7.673, 4.46, 8.166], [8.273, 6.286, 9.56], [6.895, 5.223, 5.479], [10.518, 2.386, 0.049], [9.214, 3.479, 4.568], [5.286, 9.647, 3.842], [5.49, 0.193, 9.332], [2.85, 4.687, 2.335], [10.108, 8.066, 2.184], [1.437, 1.126, 6.754], [6.689, 6.751, 7.544], [4.77, 7.915, 8.659]], "Si": [[2.34, 2.215, 10.264], [3.08, 4.855, 0.738], [1.117, 6.212, 4.831], [7.661, 5.541, 6.92], [9.151, 3.175, 0.562], [3.529, 1.253, 4.437], [3.691, 5.708, 3.281], [8.072, 0.673, 1.925], [5.136, 10.645, 2.507], [0.966, 0.849, 3.323], [1.255, 2.558, 7.388], [8.125, 2.194, 4.599], [2.461, 5.18, 7.254], [5.586, 6.14, 1.182], [9.768, 7.72, 3.681], [9.644, 7.257, 9.571], [1.489, 6.369, 9.788], [6.647, 10.517, 8.382]]}}, "run_times": ["melt and quench on the learned potential PET-MAD-S 1.6 (with VASP's single points, to correct its pressure), 6 runs (96 to 104 atoms): 3,022 to 6,952 s each on 4 vCPUs (AMD EPYC, Intel Xeon).", "r²SCAN+rVV10 relaxation in VASP, 6 runs (96 to 104 atoms): 202 to 1,063 s each on 16 vCPUs (AMD EPYC, Intel Xeon).", "r²SCAN response to a field in VASP, 4 runs (96 to 104 atoms): 623 to 1,383 s each on 16 vCPUs (AMD EPYC, Intel Xeon).", "r²SCAN+rVV10 force constants in VASP, 4 runs (96 to 104 atoms): 396 to 669 s each on 16 vCPUs (AMD EPYC, Intel Xeon).", "r²SCAN+rVV10 elastic constants in VASP, 6 runs (96 to 104 atoms): 616 to 1,638 s each on 16 vCPUs (AMD EPYC, Intel Xeon).", "HSE06 levels in VASP, 4 runs (96 to 104 atoms): 116 to 195 s each on 16 vCPUs (AMD EPYC, Intel Xeon).", "r²SCAN optical spectrum in VASP, 4 runs (96 to 104 atoms): 351 to 752 s each on 16 vCPUs (AMD EPYC, Intel Xeon).", "r²SCAN response to a field in VASP (again, by damped steps, as the Born charges had missed their sum rule), 3 runs (96 to 104 atoms): 858 to 1,808 s each on 16 vCPUs (AMD EPYC, Intel Xeon)."]}